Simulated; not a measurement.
{"formula": "CrTiTaO6", "space_group": "P-31c", "property": "orbital make-up of the electronic states", "method": {"name": "r²SCAN+U (U = 1 eV on Cr and 1.4 eV on Ti), with Löwdin's projections of the states", "program": "our DFT code", "known_error": "In our tests on eleven compounds of Cr to Ni, VASP's U, which acts on other orbitals than our DFT code's, gave the d states 1 to 9 points more of the valence edge, in one made the lowest empty state another band's, and moved the d states' centre up by up to 0.4 eV and the anion's p down by up to 0.6 in the five where those were compared, while another choice of orbitals often changes a share by 10 to 60% of itself."}, "notes": ["Our DFT code projects the states on free atoms' orbitals, made orthogonal by Löwdin's method, and our own script averages over energy, so counts and shares are approximate.", "A shell's centre is the mean energy of the middle 80% of its filled states, over all its element's atoms, and its marks are the means around their 10% and 90% points. Its count includes its share of the bonds, so a formally empty shell has one too.", "What a shell has below the lowest energy that is counted, as in the 2s bands of N, O and F, is left out, so its count can be short.", "Energies are from the valence-band top, and states are counted down to −12 eV. A shell may have gaps between its marks, so its centre is a mean and needn't be a level. Weight in a distant band can pull a mark far out, and the centre too.", "The U lowers the filled states of the shell that it acts on and raises the empty ones, so these figures depend on its size.", "The shares of the highest filled and the lowest empty state are means over any states that are degenerate with them. Those within 0.3 eV can differ, since a flatter band nearby can outweigh that state.", "The rest of the states lies in shells that aren't named, such as most elements' outer s, or in no orbital, as between the atoms. Most metals' empty p shells aren't projected on, so their neighbours' counts and shares take in part of that weight.", "These states are calculated without spin–orbit coupling, which would split Ta 5d.", "The remaining notes are on the crystal's structure and ground state.", "In our tests on oxides, the gap in r²SCAN with a U missed measured ones by 0.5 eV on average, and was about as often too wide as too narrow.", "r²SCAN+U can choose the wrong magnetic order, or give one to a crystal that really has none."], "values": {"filled_shells": {"Cr 3d": {"electrons_per_atom": 4.0, "centre_eV": -2.2, "lower_mark_eV": -4.9, "upper_mark_eV": -0.3}, "Ti 3d": {"electrons_per_atom": 1.9, "centre_eV": -3.77, "lower_mark_eV": -5.4, "upper_mark_eV": -1.5}, "Ta 5d": {"electrons_per_atom": 2.3, "centre_eV": -4.37, "lower_mark_eV": -5.6, "upper_mark_eV": -1.9}, "O 2p": {"electrons_per_atom": 4.9, "centre_eV": -3.07, "lower_mark_eV": -5.2, "upper_mark_eV": -1.0}}, "shares_within_0.3_eV_of_the_valence_band_top_percent": {"O 2p": 61, "Cr 3d": 34, "Ti 3d": 2, "Ta 5d": 1, "the rest": 2}, "shares_within_0.3_eV_of_the_conduction_band_bottom_percent": {"Ti 3d": 38, "Cr 3d": 33, "Ta 5d": 14, "O 2p": 10, "the rest": 5}, "shares_of_the_highest_filled_state_percent": {"O 2p": 66, "Cr 3d": 30, "Ti 3d": 1, "Ta 5d": 1, "the rest": 2}, "shares_of_the_lowest_empty_state_percent": {"Ti 3d": 39, "Cr 3d": 38, "Ta 5d": 16, "O 2p": 3, "the rest": 4}}, "structure": {"cell": {"a": 5.049, "c": 8.636}, "sites": [["Cr", "2b", 0, 0, 0], ["Ti", "2c", "1/3", "2/3", 0.25], ["Ta", "2d", "2/3", "1/3", 0.25], ["O", "12i", 0.0028, 0.3386, 0.1291]], "relaxed_in": "r²SCAN+U (U = 1 eV on Cr and 1.4 eV on Ti)", "starting_structure": "a calculated one from the Alexandria database"}, "ground_state": {"method": "r²SCAN+U", "program": "our DFT code", "energy_above_hull_meV_per_atom": 106, "magnetic_order": "antiferromagnetic"}, "notes_on_the_results": {"notes": ["The remaining notes are on the crystal's structure and ground state.", "Another structure of this formula, one from the Materials Project in space group P4_2nm, lies 106 meV per atom below the crystal."]}, "run_times": {"this_property": ["Our DFT code, r²SCAN+U single point with density of states (18 atoms, 108 k-points, 1,183-point k-mesh for the density of states, spin-polarised): 50 s on 16 vCPUs (AMD EPYC)."]}}